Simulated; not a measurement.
{"formula": "ZrGeF6", "space_group": "Fm-3m", "property": "band gap under pressure", "method": {"name": "r²SCAN, from cells of slightly less and more volume with the shape and atoms relaxed, at 0 K", "program": "dft", "known_error": "In our tests of r²SCAN on nine mostly stiff crystals without moments, the gap's dE/d ln V was on average 1.0 eV from the measured one and its dE/dP 7 meV per GPa, though a soft crystal's error per GPa can be many times that."}, "notes": ["The remaining notes are on the crystal's structure and ground state.", "The gap of a halide in r²SCAN is typically 25 to 35% too narrow, by our tests."], "caution": "The crystal's structure or ground state is in some doubt; see the notes after the results.", "values": {"gap_slope_with_pressure_meV_per_GPa": -124, "gap_slope_with_log_volume_eV": 7.95, "least_direct_gap_slope_with_log_volume_eV": 7.95, "hydrostatic_bulk_modulus_GPa": 64.0}, "structure": {"cell": {"a": 8.504}, "sites": [["Zr", "4a", 0, 0, 0], ["Ge", "4b", 0.5, 0.5, 0.5], ["F", "24e", 0.2371, 0, 0]], "relaxed_in": "r²SCAN", "starting_structure": "a calculated one from the Alexandria database"}, "ground_state": {"method": "r²SCAN", "program": "dft", "energy_above_hull_meV_per_atom": 119, "band_gap_eV": 4.85, "magnetic_order": "none"}, "notes_on_the_results": {"notes": ["With 2% less and more volume (steps of 0.02 in ln V), and the shape and atoms relaxed, the pressure changes by +1.35 and −1.21 GPa, which is a bulk modulus of 64.0 GPa.", "The r²SCAN gap changes by −163 meV when squeezed and by +155 meV when stretched, so dE/d ln V is 7.95 eV and dE/dP is −124.2 meV per GPa.", "The gap stays direct, so the least direct gap has nearly the same slope.", "The remaining notes are on the crystal's structure and ground state.", "Another structure of this formula, one built by analogy with a form of ZrSnF₆, in space group P2/c, lies 106 meV per atom below the crystal."]}, "run_times": {"this_property": ["r²SCAN relaxation in a fixed cell, 3 runs (8 atoms, 6×6×6 k-mesh): from 7 s (1 step) to 10 s (3 steps) on 4 vCPUs (AMD EPYC), summing to 27 s.", "r²SCAN single point with band energies, 3 runs (8 atoms, 4×4×4 k-mesh, bands at 22 k-points): 5 to 6 s each on 4 vCPUs (AMD EPYC), summing to 17 s.", "Together these used 2.9 vCPU-minutes."]}}